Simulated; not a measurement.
{"formula": "Sc5Sn3", "space_group": "P6_3/mcm", "property": "surface energy and work function", "of": {"face": "(1 0 -1 1)", "termination": "Sc, with Sn at 0.73 Å beneath it as cut"}, "method": {"name": "r²SCAN on a slab", "program": "dft", "known_error": "In our r²SCAN tests, work functions were 0.2 eV too low on average and up to 0.7 (37 faces of 16 crystals), and five elements' mean surface energies within 21% of measurement; compounds' are untested."}, "notes": ["The surface stress is rough: in our test on one face of a metal, it went from 0.8 to 1.9 N/m with the mesh and the thickness.", "The cut isn't flat, but goes round some atoms.", "The cut breaks 22.5 Sc–Sc (3.05 to 3.64 Å), 20.0 Sc–Sn (2.89 to 3.32 Å) and 3.7 Sn–Sn (3.53 Å) bonds per nm², for the two new faces together.", "The slab is bare and stoichiometric. A learned potential (PET-OMat) chose its cut and starting positions, from which r²SCAN relaxed it. A reconstruction may have been missed, and no other thickness was tried.", "The values leave out spin–orbit coupling."], "values": {"surface_energy_J_per_m2": 1.41, "work_function_eV": 3.47, "tensile_surface_stress_averaged_over_directions_N_per_m": 0.9, "outer_atoms_move_out_from_slab_middle_A": {"Sc": -0.36}}, "structure": {"cell": {"a": 8.424, "c": 6.094}, "sites": [["Sc", "4d", "1/3", "2/3", 0], ["Sc", "6g", 0.2372, 0, 0.25], ["Sn", "6g", 0.606, 0, 0.25]], "relaxed_in": "r²SCAN", "starting_structure": "a measured one from the Crystallography Open Database", "slab": {"atoms": 48, "thickness_A": 14.0, "surface_cell": {"a": 8.42, "b": 10.4, "gamma": 66.1}}}, "ground_state": {"method": "r²SCAN", "program": "dft", "energy_above_hull_meV_per_atom": 0, "magnetic_order": "none"}, "run_times": {"this_property": ["The learned potential PET-OMat, first guess at the structure, which DFT may not use (16 atoms): 12 s on 4 vCPUs (AMD EPYC).", "The learned potential PET-OMat, screening and relaxations of candidate slabs, 3 runs (at most 112 atoms): from 62 s (1 face) to 2.9 min (12 faces) on 16 vCPUs (AMD EPYC), summing to 5.3 min.", "r²SCAN relaxation in a fixed cell, 4 runs (cell with vacuum): from 28 s (32 atoms, 25 k-points, 5 steps) to 1.8 min (48 atoms, 20 k-points, 5 steps) on 16 vCPUs (AMD EPYC), summing to 3.5 min.", "r²SCAN single point, 7 runs: from 15 s (16 atoms, 539 k-points) to 2.1 min (48 atoms, 42 k-points, cell with vacuum) on 16 vCPUs, summing to 5.2 min.", "Together these used 3.8 vCPU-hours.", "These runs were for 4 cuts of its faces together."]}}